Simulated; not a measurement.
{"formula": "Rb2MgMnH6", "space_group": "P-3m1", "property": "magnetic ground state among collinear orders", "method": {"name": "r²SCAN", "program": "dft", "known_error": "On insulators without a U in our tests, it told rightly whether a magnet has a net moment or is an antiferromagnet in 124 of 135, missed measured ordered moments by 0.4 μB on average, and gave an order to 9 of 22 that really have none. Its competing phases and elements may have used any of our builds. Put on one zero, their energies agreed within 0.13 meV per atom in nine of ten, but about one magnetic run in fifty ended in another state."}, "notes": ["The moments are spins alone, and a site's is that within a sphere whose radius is about 0.4 of its atom's shortest bond."], "caution": "Some of these results are doubtful; see the notes after them.", "structure": {"cell": {"a": 6.038, "c": 4.898}, "sites": [["Rb", "2d", "1/3", "2/3", 0.2873], ["Mg", "1a", 0, 0, 0], ["Mn", "1b", 0, 0, 0.5], ["H", "6i", 0.1311, 0.8689, 0.7061]], "relaxed_in": "r²SCAN", "starting_structure": "a calculated one, made by putting other elements into a structure from the Materials Project or the Crystallography Open Database and relaxing it with the learned potential PET-OMat"}, "values": {"magnetic_order": "antiferromagnetic", "kind_of_order_is_decided_in_this_method": true, "net_moment_μB_per_formula_unit": 0.0, "site_moments_μB": {"Mn": [0.82, -0.82]}, "list_of_orders_from_another_structure_or_filling": [{"order": "the ground state's order (spins opposed in all of the Mn–Mn pairs at 4.88 Å and 2/3 at 6.05 Å)", "energy_meV_per_magnetic_atom": -242}, {"order": "spins opposed in none of the Mn–Mn pairs at 4.88 Å and 2/3 at 6.05 Å", "energy_meV_per_magnetic_atom": -238}, {"order": "spins opposed in all of the Mn–Mn pairs at 4.88 Å and none at 6.05 Å", "energy_meV_per_magnetic_atom": -0.4}, {"order": "parallel spins", "energy_meV_per_magnetic_atom": 0}]}, "ground_state": {"method": "r²SCAN", "program": "dft", "energy_above_hull_meV_per_atom": 8}, "notes_on_the_results": {"notes": ["By their coarse meshes of k-points, the list's energies can be several meV off.", "Spins are opposed in all of the Mn–Mn pairs at 4.90 Å and in 2/3 at 6.04 Å. The spins form alternating (011) layers, 3.6 Å apart.", "This is the lowest state found from nine collinear starts. The list's distances and energies, per Mn, are from rougher runs with fewer k-points, on the structure to which parallel spins first relaxed. With the two compared states relaxed and with the full k-points, this state lies 5.2 meV per Mn below parallel spins. The list leaves out the state without moments, which lies at +491. In the list, the states at −0.4 and 0 are metals.", "Parallel spins gain 251 meV per Mn by a distortion that changes the crystal's symmetry, to which an opposed order led, and the comparison allows for that.", "In its magnetic order, a distortion strains the crystal by up to 1.0% and shifts atoms by up to 0.02 Å, which is averaged out in the structure that is given.", "The list is from before parallel spins gained 251 meV per Mn, so its differences hold much of that gain, and aren't couplings of the spins.", "Without a U, the gap in r²SCAN of a compound with moments on an open d shell can be several times too narrow."]}}